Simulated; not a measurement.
{"formula": "GdGePO", "space_group": "R-3m", "property": "magnetic ground state among collinear orders", "method": {"name": "r²SCAN+rVV10", "program": "dft", "known_error": "On compounds whose moments are Gd's in our tests, it told rightly whether a magnet has a net moment or is an antiferromagnet in 74 of 88, and gave a net moment to 14 of the 68 antiferromagnets. Its competing phases and elements may have used any of our builds. Put on one zero, their energies agreed within 0.13 meV per atom in nine of ten, but about one magnetic run in fifty ended in another state."}, "notes": ["The moments are spins alone, and a site's is that within a sphere whose radius is about 0.4 of its atom's shortest bond."], "caution": "Some of these results are doubtful; see the notes after them.", "values": {"magnetic_order": "antiferromagnetic", "kind_of_order_is_decided_in_this_method": true, "net_moment_μB_per_formula_unit": 0.0, "site_moments_μB": {"Gd": [6.83, -6.83]}, "list_of_orders": [{"order": "the ground state's order (spins opposed in 2/3 of the Gd–Gd pairs at 3.67 Å and none at 9.48 Å)", "energy_meV_per_magnetic_atom": -5.8}, {"order": "spins opposed in 2/3 of the Gd–Gd pairs at 3.67 Å and all at 9.48 Å", "energy_meV_per_magnetic_atom": -5.8}, {"order": "spins opposed in 1/3 of the Gd–Gd pairs at 3.67 Å and none at 9.48 Å", "energy_meV_per_magnetic_atom": -5.1}, {"order": "spins opposed in 1/3 of the Gd–Gd pairs at 3.67 Å and all at 9.48 Å", "energy_meV_per_magnetic_atom": -4.9}, {"order": "spins opposed in all of the Gd–Gd pairs at 3.67 Å and all at 9.48 Å", "energy_meV_per_magnetic_atom": -2.5}, {"order": "parallel spins", "energy_meV_per_magnetic_atom": 0}]}, "structure": {"cell": {"a": 3.759, "c": 37.317}, "sites": [["Gd", "6c", 0, 0, 0.127], ["Ge", "6c", 0, 0, 0.295], ["P", "6c", 0, 0, 0.4045], ["O", "6c", 0, 0, 0.1897]], "relaxed_in": "r²SCAN+rVV10", "starting_structure": "a calculated one from the Open Quantum Materials Database"}, "ground_state": {"method": "r²SCAN+rVV10", "program": "dft", "energy_above_hull_meV_per_atom": 68}, "notes_on_the_results": {"notes": ["By their coarse meshes of k-points, the list's energies can be several meV off.", "Spins are opposed in 2/3 of the Gd–Gd pairs at 3.67 Å and in 2/3 at 3.76 Å. The spins form alternating (110) layers, 1.9 Å apart.", "This is the lowest state found from eight collinear starts. The list's distances and energies, per Gd, are from rougher runs with fewer k-points, on the structure relaxed from parallel spins. With the two compared states relaxed and with the full k-points, this state lies 6.0 meV per Gd below parallel spins. The list leaves out further states, from −2.5 up.", "In r²SCAN+rVV10, a gap as narrow as this crystal's is often half the real one, or less."]}}